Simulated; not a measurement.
{"formula": "Ba6SbB3S12", "space_group": "P2_1/c", "property": "relaxed structure and ground state", "method": {"name": "revPBE", "program": "dft", "in_general": "The crystal is relaxed with density functional theory in a plane-wave PAW code, using revPBE, a GGA functional, with spin. DFT starts from a learned potential's guess (PET-MAD or PET-OMat) where that lies near the starting structure, and from the starting structure too where the guess goes far. A few collinear magnetic orders are tried wherever a moment survives, and the relaxation keeps the starting symmetry unless such an order lowers it. All this is at 0 K, for perfectly ordered crystals, without zero-point energy, spin–orbit coupling, a Hubbard U or long-range dispersion forces."}, "structure": {"cell": {"a": 13.281, "b": 21.519, "c": 8.75, "beta": 102.65}, "sites": [["Ba", "4e", 0.0129, 0.1545, 0.356], ["Ba", "4e", 0.1062, 0.632, 0.6669], ["Ba", "4e", 0.2613, 0.0807, 0.0557], ["Ba", "4e", 0.2649, 0.0081, 0.5566], ["Ba", "4e", 0.369, 0.6394, 0.4094], ["Ba", "4e", 0.4974, 0.6639, 0.9624], ["Sb", "4e", 0.2541, 0.2422, 0.2283], ["B", "4e", 0.0563, 0.0077, 0.766], ["B", "4e", 0.2465, 0.7218, 0.0261], ["B", "4e", 0.4746, 0.5282, 0.7358], ["S", "4e", 0.0782, 0.0145, 0.2467], ["S", "4e", 0.0938, 0.085, 0.708], ["S", "4e", 0.0986, 0.2043, 0.0371], ["S", "4e", 0.1604, 0.7261, 0.3958], ["S", "4e", 0.1595, 0.5475, 0.3476], ["S", "4e", 0.2156, 0.6388, 0.0301], ["S", "4e", 0.2598, 0.1475, 0.3989], ["S", "4e", 0.3429, 0.5546, 0.7351], ["S", "4e", 0.3677, 0.7499, 0.6503], ["S", "4e", 0.393, 0.2064, 0.1038], ["S", "4e", 0.4326, 0.4157, 0.3113], ["S", "4e", 0.4883, 0.552, 0.2092]], "relaxed_in": "revPBE", "starting_structure": "a measured one from the Crystallography Open Database", "before_relaxation": {"space_group": "P2_1/c", "cell": {"a": 12.925, "b": 21.139, "c": 8.419, "beta": 101.74}, "sites": [["Ba", "4e", 0.0126, 0.159, 0.3737], ["Ba", "4e", 0.1091, 0.6313, 0.6559], ["Ba", "4e", 0.2638, 0.0829, 0.0563], ["Ba", "4e", 0.2687, 0.0124, 0.5466], ["Ba", "4e", 0.3694, 0.6373, 0.403], ["Ba", "4e", 0.4865, 0.667, 0.9672], ["Sb", "4e", 0.2602, 0.2471, 0.2368], ["B", "4e", 0.0562, 0.0051, 0.7679], ["B", "4e", 0.2359, 0.7206, 0.0245], ["B", "4e", 0.4715, 0.5309, 0.734], ["S", "4e", 0.0785, 0.0196, 0.2357], ["S", "4e", 0.0914, 0.0843, 0.7092], ["S", "4e", 0.1116, 0.2049, 0.0375], ["S", "4e", 0.1332, 0.7378, 0.3924], ["S", "4e", 0.1647, 0.5492, 0.3426], ["S", "4e", 0.2311, 0.6351, 0.0287], ["S", "4e", 0.2633, 0.1532, 0.4149], ["S", "4e", 0.3364, 0.5559, 0.7263], ["S", "4e", 0.3461, 0.7396, 0.6566], ["S", "4e", 0.4083, 0.2063, 0.1268], ["S", "4e", 0.4335, 0.4127, 0.3144], ["S", "4e", 0.4939, 0.5497, 0.2012]]}}, "values": {"volume_Å3_per_atom": 27.73, "density_g_per_cm3": 3.71, "formation_energy_eV_per_atom": -1.375, "band_gap_eV": 2.65, "least_direct_gap_eV": 2.69, "magnetic_order": "none"}, "measured": ["The calculation began from the structure of COD 4342932 (Li et al., Inorganic Chemistry, 2015, doi:10.1021/acs.inorgchem.5b00189)."], "notes_on_the_results": {"notes": ["Relaxed Ba₆SbB₃S₁₂: space group P2_1/c, 88 atoms in the primitive cell, 27.73 Å³ per atom, 3.71 g/cm³", "Neighbours: Ba1 and Ba2 have 8 S at 3.19 to 3.64 Å [more S from 4.33 Å]. Ba3 has 9 S at 3.20 to 3.56 Å. Ba4 has 8 S at 3.23 to 3.48 Å. Ba5 has 9 S at 3.18 to 3.50 Å. Ba6 has 9 S (7 at 3.21 to 3.45 and 2 at 3.87 to 3.95 Å). Sb has 3 S (1 at 2.46, 1 at 2.49 and 1 at 2.52 Å) [SbS₃ trigonal pyramid]. B1, B2 and B3 have 3 S at 1.82 to 1.84 Å. S1, S2, S4, S6, S9, S11 and S12 have 1 B at 1.82 to 1.84 Å and 4 Ba at 3.18 to 3.64 Å. S3 and S7 have 1 Sb at 2.49 to 2.52 Å and 4 Ba at 3.21 to 3.50 Å. S5 and S8 have 1 B at 1.84 Å and 5 Ba at 3.36 to 3.53 Å. S10 has 1 Sb at 2.46 Å and 4 Ba at 3.20 to 3.87 Å. The shortest Ba–B distance is 3.51 Å and Ba–Sb 3.80 Å.", "DFT ends in this structure from a learned potential's guess, which lay near the starting structure.", "Formation energy: −1.375 eV per atom, from bcc Ba (space group Im-3m), rhombohedral Sb (space group R-3m), α-rhombohedral B (space group R-3m) and orthorhombic S₈ (space group Fddd).", "Magnetism: no moments survive from a start with parallel spins.", "Band gap (revPBE): 2.65 eV, indirect, from a point near k = (0.27, 0, −0.28) to a point near k = (0.13, 0, 0.35). At their nearest, the two edges' k-points lie 0.21 Å⁻¹ apart. The least direct gap is 2.69 eV, at a point near k = (0, 0, 0.33). Here k is in the reciprocal axes of the conventional cell."]}, "run_times": {"this_calculation": ["The learned potential PET-MAD, first guess at the structure, which DFT may not use (88 atoms): 20 s on 4 vCPUs (AMD EPYC).", "revPBE single point, 2 runs (88 atoms): 37 s (6 k-points, spin-polarised) and 52 s (24 k-points) on 16 vCPUs (Intel Xeon).", "revPBE relaxation (88 atoms, 6 k-points, 7 steps): 45 s on 16 vCPUs (Intel Xeon).", "revPBE single point with band energies, 3 runs (88 atoms, 6 k-points): from 48 s (bands at 22 k-points) to 2.5 min (bands at 48 k-points) on 16 vCPUs, summing to 4.9 min.", "Together these used 1.9 vCPU-hours."]}}